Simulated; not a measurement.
{"formula": "ScTi2Pd3", "space_group": "Cmmm", "property": "magnetic ground state among collinear orders", "method": {"name": "r²SCAN", "program": "dft", "known_error": "On metals with no moment on V to Ni or in an f shell in our tests, it told rightly whether a magnet has a net moment or is an antiferromagnet in 4 of 7, gave moments to 7 of 18 that have no magnetic order, and made weak magnets' moments several times too large. Its competing phases and elements may have used any of our builds. Put on one zero, their energies agreed within 0.13 meV per atom in nine of ten, but about one magnetic run in fifty ended in another state."}, "notes": ["The moments are spins alone, and a site's is that within a sphere whose radius is about 0.4 of its atom's shortest bond.", "A label such as Ti1 counts that element's sites, in the structure's order.", "The polarisation is averaged over about 0.1 eV.", "r²SCAN can give a metal moments that are too large, or that the real one lacks, and can choose the wrong order."], "caution": "Some of these results are doubtful; see the notes after them.", "structure": {"cell": {"a": 4.38, "b": 13.194, "c": 6.86}, "sites": [["Sc", "4i", 0, 0.3406, 0], ["Ti", "2a", 0, 0, 0], ["Ti", "2d", 0, 0, 0.5], ["Ti", "4j", 0, 0.3257, 0.5], ["Pd", "4l", 0, 0.5, 0.2845], ["Pd", "8n", 0, 0.1592, 0.2609]], "relaxed_in": "r²SCAN", "starting_structure": "a calculated one from the Alexandria database"}, "values": {"magnetic_order": "ferrimagnetic", "kind_of_order_is_decided_in_this_method": true, "net_moment_μB_per_formula_unit": 0.23, "magnetisation_T": 0.027, "site_moments_μB": {"Sc": -0.08, "Ti1": -0.94, "Ti2": 0.06, "Ti3": 0.67}, "spin_polarisation_at_fermi_level_percent": 8, "list_of_orders": [{"order": "the ground state's order (spins opposed in none of the Ti3–Ti3 pairs at 2.93 Å, none at 4.56 Å and all of the Ti1–Ti3 pairs at 4.70 Å)", "energy_meV_per_magnetic_atom": -12.9}, {"order": "spins opposed in none of the Ti3–Ti3 pairs at 2.93 Å, all at 4.56 Å and half of the Ti1–Ti3 pairs at 4.70 Å", "energy_meV_per_magnetic_atom": -7.2}, {"order": "parallel spins", "energy_meV_per_magnetic_atom": 0}]}, "ground_state": {"method": "r²SCAN", "program": "dft", "energy_above_hull_meV_per_atom": 71}, "notes_on_the_results": {"notes": ["By their coarse meshes of k-points, the list's energies can be several meV off.", "Spins are parallel out to 4.60 Å, and opposed in all of the Ti1–Ti3 pairs at 4.67 Å and in all at 5.50 Å.", "This is the lowest state found from 14 collinear starts. The list's distances and energies, per magnetic atom, are from rougher runs with fewer k-points, on the structure to which parallel spins first relaxed. With the two compared states relaxed and with the full k-points, this state lies 4.8 meV per magnetic atom below parallel spins. The list leaves out further states, from +1.8 up. The atoms that count as magnetic here are 3/4 of the Ti."]}}